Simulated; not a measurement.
{"molecule": "ZrF(OH)2", "what": "How fluorodihydroxozirconium ionises, takes up an electron and breaks into ions, in the gas", "formula": "H2FO2Zr", "ligands": {"OH": "hydroxo"}, "about": "Each species is calculated as one molecule in vacuum, in its lowest form found. Molecules are chosen to fill series, and some have never been made.", "series": ["The ions of MF(OH)2, in the gas", "The ions of Zr(OH)2X, in the gas", "The ions of ZrFX2, in the gas", "The ions of ZrFₙ(OH)2, in the gas", "The ions of ZrF₃₋ₙ(OH)ₙ, in the gas", "The ions of ZrF(OH)ₙ, in the gas", "Ions by the loss of F from MF(OH)2, in the gas", "Ions by the loss of X from Zr(OH)2X, in the gas", "Ions by the loss of F from ZrFX2, in the gas", "Ions by the loss of F from ZrF₃₋ₙ(OH)ₙ, in the gas", "Ions by the loss of F from ZrF(OH)ₙ, in the gas", "Ions by the loss of OH from MF(OH)2, in the gas", "Ions by the loss of OH from Zr(OH)2X, in the gas", "Ions by the loss of X from ZrFX2, in the gas", "Ions by the loss of OH from ZrFₙ(OH)2, in the gas", "Ions by the loss of OH from ZrF₃₋ₙ(OH)ₙ, in the gas", "Ions by the loss of OH from ZrF(OH)ₙ, in the gas"], "method": {"program": "PySCF 2.15.1, with density fitting. Our own code converges most of its orbitals, by direct minimisation, moves the atoms, and does some of its sums in a faster order.", "structures": "Relaxed in ωB97X-D3(BJ) and def2-TZVP (def2-SVP on C and H past 12 atoms), with core potentials beyond Kr, and with diffuse s and p functions for an anion. Differences of its forces gave the harmonic vibrations. Hirshfeld's charges and spins rest on spherical, spin-restricted Hartree–Fock atoms in their ground configurations, with fractional fillings.", "search": "A neutral's shapes, conformers and spins were searched with the learned potential OrbMol-v2, and then with DFT. Each ion was relaxed in its likely spins, first in def2-SVP, from the neutral's structure, from forms that the potential proposed and, with up to 8 atoms, from stretched and bent ones. It's the lowest form that any start reached, even if its bonds changed. Other isomers weren't searched for, and may lie lower.", "energies": "Differences of single points on those structures, with all electrons and scalar relativity (X2C), in x2c-TZVPPall with diffuse s, p and d functions (on H, x2c-TZVPall with a diffuse s). Each electronic state is the lowest found in ωB97X-D3(BJ), and the other methods start from it. Open shells are unrestricted, and so is a singlet where that was found to lower it. The main method is ωB97M-V, whose VV10 term is added after convergence, and B2GP-PLYP is a double hybrid. Each species has the spin that is lowest in ωB97M-V, unless all three other functionals put another lower. PBE0, and r²SCAN more so, tend to spread a hole or an extra electron too widely, which makes such ions too stable. An anion counts only if it holds its electron, in ωB97M-V and at its own structure, since the energy of one that doesn't depends on the basis.", "CCSD(T)": "On BHandHLYP's determinant of the same state, in x2c-QZVPPall with diffuse s to f functions (on H, x2c-TZVPPall with diffuse s and p). The empty orbitals are cut to the natural ones with fillings over about 10⁻⁴, and MP2 adds the rest. The valence is correlated, with the outer core of groups 1 to 12 and the filled d shell of groups 13 and 14. It isn't extrapolated to a complete basis.", "shared_terms": "Every method's value includes the same spin–orbit shift, from two-component X2C with Boettger's screening, in a split-valence basis, with 30% exact and 70% non-collinear Slater exchange, whose spin part is scaled where a transition metal's spin would otherwise change. In tests that scaling itself lowered a state by up to 0.14 eV (2% of an ionisation energy), and which states had it isn't recorded. The shift can also miss much of a degenerate level's lowering, which matters most in small radicals of heavy metals. Adiabatic values and thresholds are for 0 K, with the same unscaled zero-point energies. Vertical ones have none. An affinity is positive where the anion lies below the neutral.", "neutrals_whose_search_was_refined_in_PBE0-D3(BJ)_in_dft": ["ZrF(OH)2", "Zr(OH)2", "OH"]}, "checks_against_measurements": ["On 24 measured vertical ionisation energies of transition metals' compounds (d⁰ and d¹⁰ halides and oxides, metallocenes and two carbonyls), ωB97M-V is off by a mean of 0.22 eV (2.3%), which passes the limit of 5% that was set beforehand, as do its trends. It had no case like this one, so this counts as unchecked.", "On 23 measured adiabatic ionisation energies of transition metals' compounds (small oxides, carbonyls, Cp compounds and three monofluorides), ωB97M-V is off by a mean of 0.22 eV (2.9%), which passes the limit of 5% that was set beforehand, as do its trends. It had no case like this one, so this counts as unchecked.", "On 36 measured adiabatic electron affinities of transition metals' compounds (mostly oxides and carbonyls, with only two halides), ωB97M-V is off by a mean of 0.20 eV (9.8%), which passes the limit of 12% that was set beforehand, as do its trends. It had no case like this one, so this counts as unchecked.", "On 14 measured vertical detachment energies (two thirds of them of metal halides' closed-shell anions), ωB97M-V is off by a mean of 0.13 eV (2.7%), but that is too few to judge. It gave no value for 1 more. Its mean signed error is -2.0%, and its largest is 0.22 eV. Its differences between related molecules are 17% off, and 5 of the 5 that are clearly not zero have the right sign. The other methods' mean errors are PBE0-D3(BJ) 11.1% on 14, r²SCAN-D4 15.0% on 14, B2GP-PLYP-D3(BJ) 5.4% on 14, CCSD(T) 1.2% on 14.", "On 16 measured thresholds of dissociative ionisation (of halomethanes, three hydrides and three carbonyls), ωB97M-V is off by a mean of 0.25 eV (2.1%), which passes the limit of 3% that was set beforehand, as do its trends. It had no case like this one, so this counts as unchecked.", "Vertical affinities and the other thresholds have no check of their own."], "check_of_the_search": "120 of these molecules, of up to 25 atoms, were drawn at random and calculated again from other starts, with twice the search. Of 63 main-group ones, 59 kept their ionisation energies and adiabatic affinity within 0.05 eV (about 0.5% of an ionisation energy), and in 1 a value changed by over 0.2 eV or only one search found the ion. Of 57 with a transition metal, 54 kept their ionisation energies and adiabatic affinity within 0.05 eV (about 0.5% of an ionisation energy), and in none a value changed by over 0.2 eV or only one search found the ion.", "check_in_a_second_code": "Psi4 1.11 repeated ωB97M-V's single points for 56 small molecules drawn at random, from its own first guess and with no search for the electronic state. Of 99 adiabatic ionisation energies and affinities, 88 agree within 0.02 eV (about 0.2% of an ionisation energy, or 1% of an affinity), and 9 differ by over 0.1 eV. In 8 of those Psi4's total energies are the higher, as they would be if it stopped in a higher state. The median difference is 0.3 meV. ", "doubts": ["Some of these results are doubtful; see the notes after them."], "ionisation": {"vertical_ionisation_energy": {"eV": {"ωB97M-V": 7.01, "PBE0-D3(BJ)": 7.08, "r²SCAN-D4": 7.04, "B2GP-PLYP-D3(BJ)": 7.03, "CCSD(T)": 7.06}, "agreement": "They agree on its sign, and span 0.07 eV (1% of ωB97M-V's).", "of_which_eV": {"spin–orbit": 0.0}}, "adiabatic_ionisation_energy": {"eV": {"ωB97M-V": 6.79, "PBE0-D3(BJ)": 6.8, "r²SCAN-D4": 6.79, "B2GP-PLYP-D3(BJ)": 6.83, "CCSD(T)": 6.86}, "agreement": "They agree on its sign, and span 0.07 eV (1% of ωB97M-V's).", "of_which_eV": {"zero-point": 0.04, "spin–orbit": 0.0}}, "the_ion's_relaxation_from_the_neutral's_structure_in_ωB97M-V_eV": -0.26, "the_orbital_that_is_emptied_in_ωB97M-V": {"percent_on": {"Zr 4d": 62, "Zr 5s": 34}, "rms_radius_Å": 1.6, "without_that_electron_it_is_a": "singlet"}}, "attachment": {"vertical_electron_affinity": {"eV": {"ωB97M-V": 0.35, "PBE0-D3(BJ)": 0.3, "r²SCAN-D4": 0.24, "B2GP-PLYP-D3(BJ)": 0.42, "CCSD(T)": 0.51}, "agreement": "They agree on its sign, and span 0.27 eV (77% of ωB97M-V's).", "of_which_eV": {"spin–orbit": 0.0}}, "adiabatic_electron_affinity": {"eV": {"ωB97M-V": 0.46, "PBE0-D3(BJ)": 0.41, "r²SCAN-D4": 0.37, "B2GP-PLYP-D3(BJ)": 0.5, "CCSD(T)": 0.6}, "agreement": "They agree on its sign, and span 0.23 eV (50% of ωB97M-V's).", "of_which_eV": {"zero-point": 0.05, "spin–orbit": 0.0}}, "anion's_vertical_detachment_energy": {"eV": {"ωB97M-V": 0.76, "PBE0-D3(BJ)": 0.7, "r²SCAN-D4": 0.62, "B2GP-PLYP-D3(BJ)": 0.81, "CCSD(T)": 0.91}, "agreement": "They agree on its sign, and span 0.29 eV (38% of ωB97M-V's).", "of_which_eV": {"spin–orbit": 0.0}}, "the_ion's_relaxation_from_the_neutral's_structure_in_ωB97M-V_eV": -0.06, "the_extra_electron's_orbital_in_the_relaxed_anion_in_ωB97M-V": {"percent_on": {"Zr 5s": 49, "Zr 4d": 42, "beyond the free atoms' filled and partly filled shells": 6}, "rms_radius_Å": 2.3, "without_that_electron_it_is_a": "doublet"}}, "breaking": {"a_threshold_is": "The least energy that an electron has to bring, for two parts at rest in their lowest forms. An ion can appear later than that, since no barrier or rate of breaking is calculated, and attachment happens only at the molecule's resonances, which aren't calculated either. A negative threshold means that the step gives out energy. To break a bond into neutrals or an ion pair, an electron usually has to excite the molecule first, which can take several eV more than the energy given. Only the breaks that are listed were calculated, and another, such as one within a ligand or the loss of H2 or HX, may need less.", "breaks": [{"parts": [{"species": "Zr(OH)2", "name": "dihydroxozirconium", "spins": {"Zr(OH)2": "triplet", "Zr(OH)2⁺": "doublet", "Zr(OH)2⁻": "doublet"}, "in_ωB97M-V_eV": {"adiabatic ionisation energy": 6.05, "adiabatic electron affinity": 0.65}}, {"species": "F", "name": "fluorine atom", "spins": {"F": "doublet", "F⁺": "triplet", "F⁻": "singlet"}, "in_ωB97M-V_eV": {"adiabatic ionisation energy": 17.43, "adiabatic electron affinity": 3.34}}], "thresholds": [{"bond dissociation energy at 0 K": "ZrF(OH)2 → Zr(OH)2 + F", "eV": {"ωB97M-V": 7.01, "PBE0-D3(BJ)": 6.81, "r²SCAN-D4": 6.94, "B2GP-PLYP-D3(BJ)": 6.97, "CCSD(T)": 7.01}, "agreement": "They agree on its sign, and span 0.20 eV (3% of ωB97M-V's).", "of_which_eV": {"zero-point": -0.04, "spin–orbit": -0.01}}, {"dissociative ionisation": "e⁻ + ZrF(OH)2 → Zr(OH)2⁺ + F + 2 e⁻", "eV": {"ωB97M-V": 13.05, "PBE0-D3(BJ)": 12.93, "r²SCAN-D4": 13.05, "B2GP-PLYP-D3(BJ)": 13.09, "CCSD(T)": 13.16}, "agreement": "They agree on its sign, and span 0.23 eV (2% of ωB97M-V's).", "of_which_eV": {"zero-point": -0.02, "spin–orbit": 0.0}, "dissociation_energy_of_ZrF(OH)2⁺_into_these_in_ωB97M-V_eV": 6.26}, {"dissociative ionisation": "e⁻ + ZrF(OH)2 → Zr(OH)2 + F⁺ + 2 e⁻", "eV": {"ωB97M-V": 24.43, "PBE0-D3(BJ)": 24.24, "r²SCAN-D4": 24.47, "B2GP-PLYP-D3(BJ)": 24.34, "CCSD(T)": 24.34}, "agreement": "They agree on its sign, and span 0.23 eV (1% of ωB97M-V's).", "of_which_eV": {"zero-point": -0.04, "spin–orbit": -0.01}, "dissociation_energy_of_ZrF(OH)2⁺_into_these_in_ωB97M-V_eV": 17.64}, {"dissociative attachment": "e⁻ + ZrF(OH)2 → Zr(OH)2⁻ + F", "eV": {"ωB97M-V": 6.35, "PBE0-D3(BJ)": 6.37, "r²SCAN-D4": 6.53, "B2GP-PLYP-D3(BJ)": 6.39, "CCSD(T)": 6.28}, "agreement": "They agree on its sign, and span 0.25 eV (4% of ωB97M-V's).", "of_which_eV": {"zero-point": -0.08, "spin–orbit": -0.01}, "dissociation_energy_of_ZrF(OH)2⁻_into_these_in_ωB97M-V_eV": 6.81}, {"dissociative attachment": "e⁻ + ZrF(OH)2 → Zr(OH)2 + F⁻", "eV": {"ωB97M-V": 3.67, "PBE0-D3(BJ)": 3.59, "r²SCAN-D4": 3.65, "B2GP-PLYP-D3(BJ)": 3.62, "CCSD(T)": 3.67}, "agreement": "They agree on its sign, and span 0.08 eV (2% of ωB97M-V's).", "of_which_eV": {"zero-point": -0.04, "spin–orbit": -0.01}, "dissociation_energy_of_ZrF(OH)2⁻_into_these_in_ωB97M-V_eV": 4.13}, {"ion pair": "e⁻ + ZrF(OH)2 → Zr(OH)2⁺ + F⁻ + e⁻", "eV": {"ωB97M-V": 9.72, "PBE0-D3(BJ)": 9.71, "r²SCAN-D4": 9.76, "B2GP-PLYP-D3(BJ)": 9.74, "CCSD(T)": 9.82}, "agreement": "They agree on its sign, and span 0.11 eV (1% of ωB97M-V's).", "of_which_eV": {"zero-point": -0.02, "spin–orbit": 0.0}}]}, {"parts": [{"species": "ZrF(OH)", "name": "fluoro(hydroxo)zirconium", "spins": {"ZrF(OH)": "triplet", "ZrF(OH)⁺": "doublet", "ZrF(OH)⁻": "doublet"}, "in_ωB97M-V_eV": {"adiabatic ionisation energy": 6.58, "adiabatic electron affinity": 0.88}}, {"species": "OH", "name": "hydroxyl radical", "spins": {"OH": "doublet", "OH⁺": "triplet", "OH⁻": "singlet"}, "in_ωB97M-V_eV": {"adiabatic ionisation energy": 12.98, "adiabatic electron affinity": 1.7}}], "thresholds": [{"bond dissociation energy at 0 K": "ZrF(OH)2 → ZrF(OH) + OH", "eV": {"ωB97M-V": 5.75, "PBE0-D3(BJ)": 5.57, "r²SCAN-D4": 5.6, "B2GP-PLYP-D3(BJ)": 5.77, "CCSD(T)": 5.8}, "agreement": "They agree on its sign, and span 0.23 eV (4% of ωB97M-V's).", "of_which_eV": {"zero-point": -0.11, "spin–orbit": -0.01}}, {"dissociative ionisation": "e⁻ + ZrF(OH)2 → ZrF(OH)⁺ + OH + 2 e⁻", "eV": {"ωB97M-V": 12.33, "PBE0-D3(BJ)": 12.24, "r²SCAN-D4": 12.25, "B2GP-PLYP-D3(BJ)": 12.43, "CCSD(T)": 12.49}, "agreement": "They agree on its sign, and span 0.25 eV (2% of ωB97M-V's).", "of_which_eV": {"zero-point": -0.09, "spin–orbit": 0.0}, "dissociation_energy_of_ZrF(OH)2⁺_into_these_in_ωB97M-V_eV": 5.54}, {"dissociative ionisation": "e⁻ + ZrF(OH)2 → ZrF(OH) + OH⁺ + 2 e⁻", "eV": {"ωB97M-V": 18.73, "PBE0-D3(BJ)": 18.53, "r²SCAN-D4": 18.6, "B2GP-PLYP-D3(BJ)": 18.7, "CCSD(T)": 18.73}, "agreement": "They agree on its sign, and span 0.20 eV (1% of ωB97M-V's).", "of_which_eV": {"zero-point": -0.15, "spin–orbit": -0.01}, "dissociation_energy_of_ZrF(OH)2⁺_into_these_in_ωB97M-V_eV": 11.94}, {"dissociative attachment": "e⁻ + ZrF(OH)2 → ZrF(OH)⁻ + OH", "eV": {"ωB97M-V": 4.88, "PBE0-D3(BJ)": 4.9, "r²SCAN-D4": 4.95, "B2GP-PLYP-D3(BJ)": 4.94, "CCSD(T)": 4.85}, "agreement": "They agree on its sign, and span 0.10 eV (2% of ωB97M-V's).", "of_which_eV": {"zero-point": -0.13, "spin–orbit": -0.01}, "dissociation_energy_of_ZrF(OH)2⁻_into_these_in_ωB97M-V_eV": 5.34}, {"dissociative attachment": "e⁻ + ZrF(OH)2 → ZrF(OH) + OH⁻", "eV": {"ωB97M-V": 4.05, "PBE0-D3(BJ)": 4.0, "r²SCAN-D4": 3.99, "B2GP-PLYP-D3(BJ)": 4.03, "CCSD(T)": 4.03}, "agreement": "They agree on its sign, and span 0.06 eV (1% of ωB97M-V's).", "of_which_eV": {"zero-point": -0.11, "spin–orbit": -0.01}, "dissociation_energy_of_ZrF(OH)2⁻_into_these_in_ωB97M-V_eV": 4.51}, {"ion pair": "e⁻ + ZrF(OH)2 → ZrF(OH)⁺ + OH⁻ + e⁻", "eV": {"ωB97M-V": 10.63, "PBE0-D3(BJ)": 10.66, "r²SCAN-D4": 10.64, "B2GP-PLYP-D3(BJ)": 10.69, "CCSD(T)": 10.71}, "agreement": "They agree on its sign, and span 0.08 eV (1% of ωB97M-V's).", "of_which_eV": {"zero-point": -0.09, "spin–orbit": 0.0}}]}], "notes": ["In ωB97M-V the lowest dissociative ionisation here is e⁻ + ZrF(OH)2 → ZrF(OH)⁺ + OH + 2 e⁻, at 12.33 eV. It's the lowest in the other methods too.", "In ωB97M-V the lowest dissociative attachment here is e⁻ + ZrF(OH)2 → Zr(OH)2 + F⁻, at 3.67 eV. It's the lowest in the other methods too."]}, "structures": [{"species": "ZrF(OH)2", "spin": "doublet", "⟨S²⟩_in_ωB97M-V": 0.75, "in_ωB97X-D3(BJ)": {"parts": [{"part": "Zr", "count": 1, "Hirshfeld_charge_e": 0.73, "Hirshfeld_spin": 0.96}, {"part": "F", "count": 1, "distances_Å": {"Zr–F": 1.932}, "Hirshfeld_charge_e": -0.3, "Hirshfeld_spin": 0.01}, {"part": "OH", "count": 2, "distances_Å": {"Zr–O": 1.927}, "Hirshfeld_charge_e": -0.21, "Hirshfeld_spin": 0.01}], "angles_degrees": {"F–Zr–O": [119], "O–Zr–O": [122]}, "zero_point_energy_eV": 0.726, "harmonic_wavenumbers_cm⁻¹": "57 152 155 221 299 376 395 628 701 710 4010 4012", "atoms_Å": "Zr 0.000 0.000 0.000; F -1.444 1.235 0.350; O 0.664 -1.095 1.440; H 1.065 -1.679 2.077; O 0.740 -0.102 -1.777; H 1.169 -0.219 -2.619"}}, {"species": "ZrF(OH)2⁺", "spin": "singlet", "starts_relaxed": {"by the learned potential": 30, "by DFT": 7}, "in_ωB97X-D3(BJ)": {"parts": [{"part": "Zr", "count": 1, "Hirshfeld_charge_e": 1.37}, {"part": "F", "count": 1, "distances_Å": {"Zr–F": 1.867}, "Hirshfeld_charge_e": -0.21}, {"part": "OH", "count": 2, "distances_Å": {"Zr–O": 1.86}, "Hirshfeld_charge_e": -0.08}], "angles_degrees": {"F–Zr–O": [112], "O–Zr–O": [113]}, "zero_point_energy_eV": 0.767, "harmonic_wavenumbers_cm⁻¹": "120 180 183 302 392 502 540 727 814 824 3887 3897", "atoms_Å": "Zr 0.000 0.000 0.000; F -1.109 1.448 0.397; O 0.978 -0.557 1.481; H 1.601 -0.709 2.198; O 1.050 0.313 -1.504; H 1.707 0.564 -2.160"}}, {"species": "ZrF(OH)2⁻", "spin": "singlet", "spins_relaxed": ["singlet", "triplet"], "starts_relaxed": {"by the learned potential": 52, "by DFT": 15}, "in_ωB97X-D3(BJ)": {"parts": [{"part": "Zr", "count": 1, "Hirshfeld_charge_e": 0.02}, {"part": "F", "count": 1, "distances_Å": {"Zr–F": 1.962}, "Hirshfeld_charge_e": -0.35}, {"part": "OH", "count": 1, "distances_Å": {"Zr–O": 1.979}, "Hirshfeld_charge_e": -0.31}, {"part": "OH", "count": 1, "distances_Å": {"Zr–O": 1.992}, "Hirshfeld_charge_e": -0.36}], "angles_degrees": {"F–Zr–O": [117, 120], "O–Zr–O": [122]}, "zero_point_energy_eV": 0.681, "harmonic_wavenumbers_cm⁻¹": "87 132 149 174 265 299 332 568 607 622 3744 4002", "atoms_Å": "Zr 0.000 0.000 0.000; F -1.734 -0.913 0.101; O 0.006 1.818 -0.782; H 0.615 2.525 -0.976; O 1.677 -1.041 0.266; H 2.008 -0.931 1.171"}}], "notes_on_the_results": {"doubts": ["The methods disagree on the spin of Zr(OH)2: the singlet is lower in ωB97M-V, by up to 0.05 eV. The relaxed Zr(OH)2 is taken as the triplet in every method.", "The singlet of ZrF(OH) lies too close to its triplet to be sure of its spin."]}, "run_times": ["ωB97X-D3(BJ) relaxations of a neutral species, with its vibrations, and its single points in four functionals and with spin–orbit coupling, and its ions at that structure, its Hartree–Fock orbitals and its dipole in small fields, in PySCF, 5 runs (1 to 6 atoms): 14 to 606 s each on 4 vCPUs (AMD EPYC).", "CCSD(T) in a quadruple-zeta basis, in PySCF, 6 runs (6 atoms): 67 to 266 s each on 16 vCPUs (AMD EPYC).", "search over the ions' shapes, conformers and spins, with the learned potential OrbMol-v2, 3 runs (4 to 6 atoms): 32 to 37 s each on 4 vCPUs (AMD EPYC, Intel Xeon).", "ωB97X-D3(BJ) relaxations of a cation, with its vibrations, and its single points in four functionals and with spin–orbit coupling, in PySCF, 5 runs (1 to 6 atoms): 10 to 289 s each on 4 vCPUs (AMD EPYC).", "ωB97X-D3(BJ) relaxations of an anion, with its vibrations, and its single points in four functionals and with spin–orbit coupling, in PySCF, 5 runs (1 to 6 atoms): 13 to 866 s each on 4 vCPUs (AMD EPYC, Intel Xeon).", "CCSD(T) in a quadruple-zeta basis, in PySCF, 6 runs (4 to 5 atoms): 103 to 571 s each on 8 vCPUs (AMD EPYC, Intel Xeon).", "CCSD(T) in a quadruple-zeta basis, in PySCF, 6 runs (1 to 2 atoms): 7 to 8 s each on 4 vCPUs (AMD EPYC).", "search over shapes, conformers and spins, with the learned potential OrbMol-v2 (4 atoms): 25 s on 4 vCPUs (AMD EPYC)."]}